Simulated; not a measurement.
{"film": "amorphous In–Ga–Zn oxide (In:Ga:Zn = 2:1:1)", "defect": "one added H", "method": "Plane-wave PAW DFT in VASP 6.6.1, with the potentials In_d, Ga_d_GW, Zn, O and H, at 450 eV, in a periodic amorphous cell of about 72 metal atoms, made self-consistent at the one k-point (¼, ¼, ¼). Each run begins with a rough one in PBEsol, which in a charged cell gives a BRMIX warning, as it starts from neutral atoms. Every run is a single point at a structure that r²SCAN relaxed in our DFT code, in a cell that a learned potential had quenched. A defect's structure is a minimum from a search about one site. It needn't be the lowest there, nor its charge the stable one. The cell has one defect for about 100 O, and a uniform background cancels any charge. Its O are matched to the perfect film's by the least movement, which also names any vacant site, and a distance from the defect is from the nearest of that site and its H. r²SCAN and LAK are meta-GGAs, and HSE06 is a screened hybrid. A quadrupole coupling, as NMR sees it, is C_Q = eQV_zz/h, where V_zz is the largest principal value in size of the electric field gradient at the nucleus, with the atoms at rest and no spin. η is that tensor's asymmetry, from 0 to 1, and near 1 the sign of C_Q means little. Q is 2.85783 for ²H, −25.58 for ¹⁷O, 772 for ¹¹⁵In, 107 for ⁷¹Ga and 122 for ⁶⁷Zn, in mb (Pyykkö, Mol. Phys. 116, 1328, 2018), the last good to 8%. The cores are frozen, so their polarisation is left out. The atoms described are any H, any hydroxyl's O, the nearest metal to any H on metal and, where electrons are trapped, the nearby metal or pair of metals whose spheres gain most s electrons in r²SCAN. Beside an H, those must also match the metals that hold the electrons in our DFT code. If that leaves no O or no metal, the most changed one is added, which is that within 4 Å whose 1s level the defect moves most, up or down. In, Ga and Zn count as bonded to O within 2.65, 2.35 and 2.5 Å, and to H within 2.45, 2.2 and 2.25, and H to O within 1.3.", "film's_making": "The film is modelled by 8 cubic, periodic and stoichiometric cells of 171 atoms, with no surface and no hydrogen of their own. A learned potential cooled each from a melt, at 10 K/ps from 1,900 to 700 K, at no pressure. r²SCAN relaxed the cells to zero pressure, though a cube keeps a shear stress of about 1 GPa, and aged them: it put a vacancy (neutral, and +2) or a proton at each O, or a hydride beside each metal atom, relaxed, undid that and relaxed again, and kept any form that was over 0.04 eV lower with no O–O or metal–metal bond. A wider search can still find lower ones. A sputtered or ALD film isn't made so, and its structure may differ.", "known_errors": "Against PySCF's r²SCAN with all electrons in 11 small molecules, the gradients at In, Ga and Zn were on average 10 to 12% too small with the usual potentials, and 2 to 4% with semicore ones, which free the next s and p shells. With either they were about 4% too small at O, and 3% too large at H. In four cells of amorphous InGaZnO₄, semicore potentials raised In's by 10%, Ga's by 9% and Zn's by 4%. No value here is corrected for that. In five defects' cells with the usual potentials, a cutoff of 600 eV or four k-points moved an element's in r²SCAN by under 1% on average. No larger cell was tried, and no second code has repeated a film.", "lab_check": "Against seven measured couplings of Zn, Ga and O in crystalline oxides and hydroxides, r²SCAN's median miss was 20%, which misses our bar of 15%, LAK's 20% and HSE06's 18%. r²SCAN's were 20 to 26% too small at three Ga, 43% at the one Zn, and up to 17% too large at three O. With semicore potentials, which we tried afterwards, its median miss was 18%. We found none at In or H, or in a film.", "series": "Quadrupole couplings: added H atoms in amorphous In–Ga–Zn oxide (In:Ga:Zn = 2:1:1)", "cell": {"name": "cell 8, site 126", "atoms_with_no_defect": "In36 Ga18 Zn18 O99", "side_Å": 12.94, "film's_density_g/cm³": 6.1}, "charge": "−1", "hydrogen_is": "H on metal", "atoms_within_4_Å_of_the_defect_or_described_below,_by_their_numbers_in_this_cell,_xyz_in_Å": "H 171: 0.00 0.00 0.00; Ga 39: -1.34 -0.45 0.76; O 76: 1.82 -1.76 -0.09; O 126: -2.39 -0.48 -0.90; In 7: -0.09 -2.19 -1.41; O 112: -0.79 -2.46 0.44; O 135: -1.74 1.35 1.43; Ga 42: -1.59 0.65 -2.10; Zn 67: 0.07 1.61 2.20; O 82: -0.71 2.13 -1.54; O 138: -0.27 -1.15 2.47; O 145: 2.12 1.22 -1.26; O 116: 1.95 1.05 1.70; O 149: -0.20 -0.59 -2.72; Ga 51: 0.97 2.55 -0.78; Ga 40: 0.98 -2.30 1.59; In 9: 3.07 0.05 0.20; Zn 54: 1.61 0.27 -2.86; O 89: 0.21 3.27 0.82; O 153: -3.00 -1.07 1.58; In 0: -1.87 3.04 0.12", "about_this_form": ["This form came from a search for H on metal, which usually isn't the lowest at this charge: in r²SCAN a hydroxyl beside a metal–metal bond is often lower."], "nuclei": [{"nucleus": "²H of atom 171", "is": "an H on metal", "neighbours_(and_how_many_O_each_metal_has)": "Ga at 1.61 Å (5 O); nearest O at 2.53 and 2.60 Å", "C_Q_MHz": {"r²SCAN": 0.058, "LAK": 0.06, "HSE06": 0.059}, "η": {"r²SCAN": 0.09, "LAK": 0.09, "HSE06": 0.1}}, {"nucleus": "¹⁷O of atom 135", "is": "the most changed O within 4 Å", "neighbours_(and_how_many_O_each_metal_has)": "Ga at 1.96 Å (5 O), Zn at 1.98 Å (4 O), Zn at 2.13 Å (5 O), In at 2.14 Å (6 O)", "from_the_defect_Å": 2.62, "in_the_perfect_film": "Ga at 1.88 Å (5 O), Zn at 1.89 Å (4 O), In at 2.19 Å (6 O)", "moved_from_there_Å": 0.36, "in_the_perfect_film_in_r²SCAN": {"C_Q_MHz": 4.04, "η": 0.42}, "C_Q_MHz": {"r²SCAN": 2.63, "LAK": 2.49, "HSE06": 2.71}, "η": {"r²SCAN": 0.54, "LAK": 0.54, "HSE06": 0.6}}, {"nucleus": "⁷¹Ga of atom 39", "is": "the nearest metal to an H on metal", "neighbours": "O at 1.95, 1.96, 1.97, 2.11 and 2.13 Å; H at 1.61 Å; nearest metal Zn at 2.77 Å", "from_the_defect_Å": 1.61, "in_the_perfect_film": "O at 1.85, 1.88, 1.95, 1.98 and 1.98 Å; nearest metal Zn at 2.88 Å", "moved_from_there_Å": 0.33, "in_the_perfect_film_in_r²SCAN": {"C_Q_MHz": 9.0, "η": 0.51}, "C_Q_MHz": {"r²SCAN": -25.8, "LAK": -26.1, "HSE06": -26.6}, "η": {"r²SCAN": 0.25, "LAK": 0.25, "HSE06": 0.25}}], "other_atoms_within_4_Å": {"columns": "the atom (and its neighbours), its distance from the defect in Å, C_Q in MHz in the perfect film in r²SCAN, the same here in r²SCAN, LAK and HSE06, and η here in r²SCAN", "rows": ["O 76 (In3Ga) 2.53 3.46 4.01 3.83 4.17 0.85", "O 126 (InGa2) 2.60 4.48 -3.62 -3.38 -3.82 0.91", "In 7 (5 O) 2.60 -221 -268 -267 -283 0.38", "O 112 (InGa2Zn) 2.62 -1.42 2.05 1.88 2.18 0.65", "Ga 42 (4 O) 2.71 22.8 23.1 23.4 23.9 0.89", "Zn 67 (4 O) 2.72 -31.1 29.5 30.2 29.7 0.24", "O 82 (InGa2) 2.72 -4.62 -4.86 -4.64 -5.00 0.42", "O 138 (InGa2Zn) 2.73 1.49 -1.72 -1.71 -1.72 0.79", "O 145 (InGaZn) 2.76 5.20 5.25 4.92 5.41 0.69", "O 116 (InGaZn) 2.79 5.41 5.63 5.33 5.81 0.20", "O 149 (In2GaZn) 2.79 -1.98 -2.06 -1.98 -2.12 0.87", "Ga 51 (4 O) 2.84 -17.5 -18.8 -19.1 -19.8 0.52", "Ga 40 (5 O) 2.96 11.2 -9.1 -9.2 -9.4 0.98", "In 9 (6 O) 3.07 -91 96 96 102 0.86", "Zn 54 (4 O) 3.30 13.7 14.4 14.6 14.9 0.06", "O 89 (In2GaZn) 3.38 -2.92 -2.79 -2.80 2.87 0.95", "O 153 (InGaZn2, was InGaZn) 3.56 2.33 -2.17 -2.05 -2.27 0.36", "In 0 (6 O) 3.57 -149 169 166 179 0.23"]}, "run_times": ["r²SCAN ground state, with core levels and field gradients, in VASP, 2 runs (171 to 172 atoms): 699 to 1,074 s each on 16 vCPUs (AMD EPYC, Intel Xeon).", "LAK ground state, with core levels and field gradients, in VASP (172 atoms): 576 s on 16 vCPUs (AMD EPYC).", "HSE06 ground state, with core levels and field gradients, in VASP (172 atoms): 3,400 s on 16 vCPUs (AMD EPYC)."]}